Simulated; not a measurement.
{"formula": "In6S7", "space_group": "P2_1/m", "property": "point defect", "of": {"defect": "In vacancy", "site": ["In", "2e", 0.4719, 0.25, 0.7768]}, "method": {"name": "r²SCAN supercell at one k-point, searched from several starting structures in PBEsol, corrected for its size, and set against HSE06's band edges", "program": "VASP 6.6.1, with our DFT code for the band edges and the permittivity, and pydefect 0.10.1 for the correction", "known_error": "This sort of defect wasn't checked systematically, but donors' levels deeper than 0.1 eV were 0.4 eV from measured ones on average, and anion vacancies' 0.6 eV; formation energies were 0.5 eV off for Schottky and Frenkel pairs, nearly all in halides, and a like calculation of neutral oxygen vacancies was 0.8 eV off."}, "caution": "Some of these results are doubtful; see the notes after them.", "values": {"host_band_gap_eV": 0.81, "stable_charges": [3, 1, -1], "transition_levels": [{"charges": "+3/+1", "above_valence_band_eV": 0.13, "below_conduction_band_eV": 0.67}, {"charges": "+1/-1", "above_valence_band_eV": 0.18, "below_conduction_band_eV": 0.62}], "formation_energy_with_fermi_level_at_valence_band_top_eV": {"+3": -0.45, "+2": -0.13, "+1": -0.18, "-1": 0.18}, "formation_energy_with_fermi_level_in_mid_gap_eV": -0.22, "growth_for_these_energies": {"favours_the_defect": "most", "chemical_potentials_from_elements_at_0_K_eV": {"In": -0.41}, "in_equilibrium_with": ["the phases into which the crystal would decompose, in its place", "solid In₂S₃ from the Materials Project"]}}, "structure": {"cell": {"a": 9.168, "b": 3.906, "c": 17.39, "beta": 101.98}, "sites": [["In", "2e", 0.0239, 0.25, 0.1035], ["In", "2e", 0.0711, 0.25, 0.6238], ["In", "2e", 0.327, 0.25, 0.9689], ["In", "2e", 0.4719, 0.25, 0.7768], ["In", "2e", 0.6442, 0.25, 0.4531], ["In", "2e", 0.8172, 0.25, 0.6875], ["S", "2e", 0.1163, 0.25, 0.8485], ["S", "2e", 0.1671, 0.25, 0.4971], ["S", "2e", 0.2381, 0.25, 0.2286], ["S", "2e", 0.537, 0.25, 0.0894], ["S", "2e", 0.5583, 0.25, 0.5898], ["S", "2e", 0.7511, 0.25, 0.324], ["S", "2e", 0.8313, 0.25, 0.9675]], "relaxed_in": "r²SCAN", "starting_structure": "a measured one from the Crystallography Open Database"}, "ground_state": {"method": "r²SCAN", "program": "our DFT code", "energy_above_hull_meV_per_atom": 23, "magnetic_order": "none"}, "notes_on_the_results": {"notes": ["Charges from +3 to −1 were calculated, in a supercell of 78 atoms whose images lie 10.0 Å apart. There, at one mean-value k-point, away from Γ, VASP relaxed 18 defect structures with PBEsol, and then, with r²SCAN, the best at each charge that the defect held. A relaxation stops, often at its first step in the second functional, once it is predicted to gain under 4 meV more in the first or 8 meV in the second, and that gain is counted. One that runs out of steps may have up to 50 meV left. The size correction (after Kumagai and Oba) uses a static permittivity of 20 to 69 by axis, from our DFT code's perturbation theory with r²SCAN. That functional gives this crystal a direct gap of only 0.46 eV, so the permittivity is a rough one, from a coarse k-mesh that avoids the points of high symmetry. Of two sites it is on the one that is lowest at a charge of +1, by 0.87 eV in PBEsol. Its other charges were started only there, and on another site its levels may differ. Of the six sites that In has, only three were calculated.", "Aligned by the mean electrostatic potential, HSE06's valence-band top lies 0.22 eV below r²SCAN's, and its conduction-band bottom 0.12 eV above r²SCAN's, whose gap is 0.46 eV with the supercell's settings. Unless it is said below, a deep level stays put while those edges move, so its depth changes by that edge's shift.", "The level (+3/+1) takes more than one electron at once (negative U), and there the charge +2 lies 0.18 eV higher. The level (+1/−1) takes more than one electron at once (negative U), and there the charge 0 lies 0.17 eV higher with its hole self-trapped (and its self-interaction taken out).", "At a charge of +1, one In atom nearby moves 1.2 Å, and then has 5 S at 2.57 to 2.71 Å. At a charge of +3, one In atom nearby moves 1.2 Å, and then has 5 S at 2.55 to 2.76 Å, while one other In atom moves 1.1 Å. At a charge of −1, its 7 nearest S (at first 3.05 to 3.50 Å away) move about 0.05 Å inwards.", "These energies put the crystal 23 meV per atom above its competing phases of other formulas, which is within the functional's error, so it is taken as level with them, which narrows the chemical potentials' range or fixes them.", "At a charge of +3 the defect can capture an electron from the conduction-band bottom, which frees 0.49 eV. Its luminescence isn't settled, since with the atoms held the charge of +2 didn't stay on the defect, so these numbers are only for information. The atoms then move, by 6.1 amu^½ Å in mass-weighted distance, and give 0.40 eV to phonons, so the emission peaks at 0.10 eV. Of that relaxation, 0.07 eV is the correction for the cell's size, mostly for the ions' polarisation beyond it. The motion and its forces are only those within the cell. By the forces that set off that motion, the phonons' mean energy is 17 meV, and so the Huang–Rhys factor is 23. That makes the band 0.19 eV wide at half its height in the cold, and 0.34 eV at 300 K. The two states' parabolas cross 0.01 eV up, which is the classical barrier to capture without light. Any error in HSE06's gap passes into these energies. This capture is at the level (+3/+2), 0.32 eV above the valence-band top and 0.49 eV below the conduction-band bottom. That isn't among the levels above, since the state at a charge of +2 misses being stable by 0.18 eV where it comes nearest. In that state, with one unpaired electron and 39% of the atoms' spin on one In, one In atom nearby moves 1.2 Å, and then has 5 S at 2.55 to 2.73 Å, while one other In atom moves 0.8 Å.", "It didn't settle on every site, so a lower one may have been missed. That near the valence-band top, and at so high a charge, (+3/+1) may not lie in the gap at all, given the error of the correction for the cell's size.", "With the Fermi level at the valence-band top, the formation energy is 0.17 eV at a charge of 0. By these runs that charge is never stable.", "The level (+3/+1) lies inside r²SCAN's own valence band, and would leave the gap if it moved with that edge to HSE06's. Only the nearest neighbours are listed, so longer bonds may be left out.", "The remaining notes are on the crystal's structure and ground state.", "In r²SCAN, a gap as narrow as this crystal's is often half the real one, or less."]}, "run_times": {"this_property": ["Our DFT code, r²SCAN single point (26 atoms, 16 k-points): 12 s on 4 vCPUs (AMD EPYC).", "Our DFT code, r²SCAN single point (26 atoms, 72 k-points): 11 s on 16 vCPUs (AMD EPYC).", "Our DFT code, HSE06 single point with band energies (26 atoms, 30 k-points, bands at 2 k-points): 4.8 min on 32 vCPUs (AMD EPYC).", "Our DFT code, r²SCAN single point with band energies (26 atoms, 42 k-points, bands at 4 k-points): 11 s on 16 vCPUs (AMD EPYC).", "Our DFT code, r²SCAN DFPT permittivity and Born charges with their ground state (26 atoms, 18 k-points): 5.8 min on 16 vCPUs (AMD EPYC).", "Our DFT code, r²SCAN DFPT Γ-point phonons with their ground state (26 atoms, 18 k-points): 45 min on 16 vCPUs (AMD EPYC).", "pydefect, finite-size charge corrections, 25 runs: 2 to 4 s each on 4 vCPUs, summing to 66 s.", "Its runs, timed or not, include those on the perfect crystal, and any on an element, but not those behind its hull of competing phases."]}}